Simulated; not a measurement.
{"series": "W((CH3)3CN)2* → W((CH3)3CN)* + (CH3)3CN*, on the clean faces of conductors", "what_changes": "the face", "about": "These values are gathered from the members' own records, and the series may have further members that aren't given here. A pair of members is compared in the methods that have both. The methods disagree on it if two put it in opposite orders, each by more than any stated margin, and it's otherwise too close to tell if one is within that margin. Signs are counted likewise. A percentage is null where the mean size is within the margin. Agreement between methods doesn't show that they're right.", "quantities": [{"quantity": "the reaction's energy, in eV", "methods_and_checks": ["Plane-wave PAW DFT. rev-vdW-DF2 made the structures and vibrations, from starts that learned potentials proposed, and r²SCAN+rVV10, optB88-vdW and RPBE are single points on those structures. optB88-vdW is close kin to rev-vdW-DF2, so their agreement shows little, and RPBE has no dispersion, so it binds large fragments too weakly. A star marks what is adsorbed. Each fragment is alone in its cell on a clean face, where a film that grows is crowded and rough. Energies are electronic, with no zero-point energy unless they say so. Against 9 binding energies of H, O and small molecules on Ru, Rh and Ir, derived from measurements, the mean absolute error was 0.33 eV (29% of the mean size) in rev-vdW-DF2, 0.49 (43%) in r²SCAN+rVV10, 0.33 (29%) in optB88-vdW and 0.29 (25%) in RPBE. In rev-vdW-DF2, all of them were too strong. RPBE's error is mostly that of NH₃ and two alkanes, which it binds too weakly or not at all. In rev-vdW-DF2, 7 differences between them of over 0.2 eV (0.61 on average) were 25% off, and 100% had the right sign. So rev-vdW-DF2 missed our pass mark (0.2 eV and 25%, with differences under 50% off and 85% right in sign). Trends between faces are barely tested. No measured case had a halogen, a precursor or a large ligand, or was on Mo or a compound. In all 26 whole reactions that were checked against tabulated enthalpies (of metal halides, carbonyls and RuO₄), all four methods put the way from the gaseous precursor to the film too far uphill, by a mean 1.6 to 1.9 eV a molecule (47% to 57% of the mean size). Their spread doesn't show this error, and how it's shared among the steps is unknown."], "members": [{"member": "W(110)", "note": "W((CH3)3CN)* has a ligand that touches its W only by another atom than the usual N, which is 3.53 Å away. W((CH3)3CN)* is 0.68 eV higher in rev-vdW-DF2 in the lowest pose found with no bond past the usual limit.", "rev-vdW-DF2": -0.59, "r²SCAN+rVV10": -0.83, "optB88-vdW": -0.46, "RPBE": -0.19}, {"member": "tetragonal WSi₂(112)", "rev-vdW-DF2": -0.05, "r²SCAN+rVV10": 0.03, "optB88-vdW": 0.09, "RPBE": -0.25}], "agreement": {"margin": 0.05, "all methods but RPBE": {"on_each_member's_sign": {"agree": 1, "disagree": 0, "too_close_to_tell": 1}, "on_each_pair's_order": {"agree": 1, "disagree": 0}}, "all methods": {"on_each_member's_sign": {"agree": 1, "disagree": 1}, "on_each_pair's_order": {"agree": 0, "disagree": 1}}, "r²SCAN+rVV10 against rev-vdW-DF2": {"on_each_member's_sign": {"agree": 1, "disagree": 0, "too_close_to_tell": 1}, "on_each_pair's_order": {"agree": 1, "disagree": 0}, "mean_difference": -0.08, "mean_absolute_difference_as_percent_of_the_mean_size": 50.0, "mean_absolute_difference_in_changes_between_members_as_percent_of_their_mean_size": 59.3}, "optB88-vdW against rev-vdW-DF2": {"on_each_member's_sign": {"agree": 1, "disagree": 0, "too_close_to_tell": 1}, "on_each_pair's_order": {"agree": 1, "disagree": 0}, "mean_difference": 0.135, "mean_absolute_difference_as_percent_of_the_mean_size": 42.2, "mean_absolute_difference_in_changes_between_members_as_percent_of_their_mean_size": 1.9}, "RPBE against rev-vdW-DF2": {"on_each_member's_sign": {"agree": 1, "disagree": 0, "too_close_to_tell": 1}, "on_each_pair's_order": {"agree": 0, "disagree": 1}, "mean_difference": 0.1, "mean_absolute_difference_as_percent_of_the_mean_size": 93.8, "mean_absolute_difference_in_changes_between_members_as_percent_of_their_mean_size": 111.1}}}, {"quantity": "the barrier, as the rise from the reactants to the highest of them, the top and the products, in eV", "methods_and_checks": ["Plane-wave PAW DFT. rev-vdW-DF2 made the structures and vibrations, from starts that learned potentials proposed, and r²SCAN+rVV10, optB88-vdW and RPBE are single points on those structures. optB88-vdW is close kin to rev-vdW-DF2, so their agreement shows little, and RPBE has no dispersion, so it binds large fragments too weakly. A star marks what is adsorbed. Each fragment is alone in its cell on a clean face, where a film that grows is crowded and rough. Energies are electronic, with no zero-point energy unless they say so. Against 15 barriers of small molecules on Ru, Rh, Ir and NiAl, derived from measurements (three are those of functionals that match molecular beams, one of them RPBE), the mean absolute error was 0.41 eV (46% of the mean size) in rev-vdW-DF2, 0.50 (55%) in r²SCAN+rVV10, 0.35 (39%) in optB88-vdW and 0.16 (18%) in RPBE. On average rev-vdW-DF2 put the 7 from the gas 0.56 eV (77%) too low, the 5 splittings on the surface 0.29 eV (31%) too low and the 3 recombinations 0.28 eV (22%) too high. In rev-vdW-DF2, 29 differences between them of over 0.2 eV (0.87 on average) were 58% off, and 86% had the right sign. So rev-vdW-DF2 missed our pass mark (0.2 eV and 25%, with differences under 50% off and 85% right in sign). RPBE met it. Trends between faces are barely tested. No measured case had a halogen, a precursor or a large ligand, or was on Mo or a silicide. In all 26 whole reactions that were checked against tabulated enthalpies (of metal halides, carbonyls and RuO₄), all four methods put the way from the gaseous precursor to the film too far uphill, by a mean 1.6 to 1.9 eV a molecule (47% to 57% of the mean size). Their spread doesn't show this error, and how it's shared among the steps is unknown."], "members": [{"member": "W(110)", "note": "On the lowest proposed path DFT found no saddle, and its products relaxed straight back to the reactants. The path may rise further, so the barrier is a lower bound for it. W((CH3)3CN)* has a ligand that touches its W only by another atom than the usual N, which is 3.53 Å away. W((CH3)3CN)* is 0.68 eV higher in rev-vdW-DF2 in the lowest pose found with no bond past the usual limit.", "rev-vdW-DF2": 0.79, "r²SCAN+rVV10": 0.75, "optB88-vdW": 0.87, "RPBE": 1.13}, {"member": "tetragonal WSi₂(112)", "rev-vdW-DF2": 1.7, "r²SCAN+rVV10": 1.89, "optB88-vdW": 1.78, "RPBE": 1.57}], "agreement": {"margin": 0.05, "all methods but RPBE": {"on_each_member's_sign": {"agree": 2, "disagree": 0}, "on_each_pair's_order": {"agree": 1, "disagree": 0}}, "all methods": {"on_each_member's_sign": {"agree": 2, "disagree": 0}, "on_each_pair's_order": {"agree": 1, "disagree": 0}}, "r²SCAN+rVV10 against rev-vdW-DF2": {"on_each_member's_sign": {"agree": 2, "disagree": 0}, "on_each_pair's_order": {"agree": 1, "disagree": 0}, "mean_difference": 0.075, "mean_absolute_difference_as_percent_of_the_mean_size": 9.2, "mean_absolute_difference_in_changes_between_members_as_percent_of_their_mean_size": 25.3}, "optB88-vdW against rev-vdW-DF2": {"on_each_member's_sign": {"agree": 2, "disagree": 0}, "on_each_pair's_order": {"agree": 1, "disagree": 0}, "mean_difference": 0.08, "mean_absolute_difference_as_percent_of_the_mean_size": 6.4, "mean_absolute_difference_in_changes_between_members_as_percent_of_their_mean_size": 0.0}, "RPBE against rev-vdW-DF2": {"on_each_member's_sign": {"agree": 2, "disagree": 0}, "on_each_pair's_order": {"agree": 1, "disagree": 0}, "mean_difference": 0.105, "mean_absolute_difference_as_percent_of_the_mean_size": 18.9, "mean_absolute_difference_in_changes_between_members_as_percent_of_their_mean_size": 51.6}}}]}